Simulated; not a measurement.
{"formula": "NHS7", "space_group": "Pnma", "property": "orbital make-up of the electronic states", "method": {"name": "r²SCAN+rVV10, with Löwdin's projections of the states", "program": "our DFT code", "known_error": "In our tests on 61 crystals, our DFT code and VASP agreed within 0.05 eV on a centre and 1 point on a share nine times in ten, but another choice of orbitals often changes a share by 10 to 60% of itself, and typically moves a centre by 0.1 eV, or by 0.3 for an early metal's d and 0.7 for a metal's p."}, "notes": ["Our DFT code projects the states on free atoms' orbitals, made orthogonal by Löwdin's method, and our own script averages over energy, so counts and shares are approximate.", "A shell's centre is the mean energy of the middle 80% of its filled states, over all its element's atoms, and its marks are the means around their 10% and 90% points. Its count includes its share of the bonds, so a formally empty shell has one too.", "Energies are from the valence-band top, and states are counted down to −12 eV. A shell may have gaps between its marks, so its centre is a mean and needn't be a level. Weight in a distant band can pull a mark far out, and the centre too.", "The shares of the highest filled and the lowest empty state are means over any states that are degenerate with them. Those within 0.3 eV can differ, since a flatter band nearby can outweigh that state.", "The rest of the states lies in shells that aren't named, such as most elements' outer s, or in no orbital, as between the atoms.", "The remaining notes are on the crystal's structure and ground state.", "In a crystal of molecules, the gap in r²SCAN+rVV10 was typically 35 to 45% narrower than by G₀W₀ in our tests."], "caution": "Some of these results are doubtful; see the notes after them.", "structure": {"cell": {"a": 7.746, "b": 13.183, "c": 7.579}, "sites": [["N", "4c", 0.2352, 0.25, 0.2121], ["H", "4c", 0.1041, 0.25, 0.1994], ["S", "4c", 0.3888, 0.25, 0.7975], ["S", "8d", 0.0271, 0.624, 0.1632], ["S", "8d", 0.1692, 0.6375, 0.7429], ["S", "8d", 0.2216, 0.5818, 0.9902]], "relaxed_in": "r²SCAN+rVV10", "starting_structure": "a measured one from the Crystallography Open Database"}, "values": {"filled_shells": {"N 2p": {"electrons_per_atom": 3.8, "centre_eV": -5.28, "lower_mark_eV": -10.4, "upper_mark_eV": -0.7}, "H 1s": {"electrons_per_atom": 0.5, "centre_eV": -7.53, "lower_mark_eV": -11.2, "upper_mark_eV": -1.2}, "S 3p": {"electrons_per_atom": 3.8, "centre_eV": -2.85, "lower_mark_eV": -7.0, "upper_mark_eV": -0.4}}, "shares_within_0.3_eV_of_the_valence_band_top_percent": {"S 3p": 85, "N 2p": 7, "the rest": 8}, "shares_within_0.3_eV_of_the_conduction_band_bottom_percent": {"S 3p": 75, "N 2p": 1, "the rest": 24}, "shares_of_the_highest_filled_state_percent": {"S 3p": 85, "N 2p": 5, "the rest": 10}, "shares_of_the_lowest_empty_state_percent": {"S 3p": 75, "N 2p": 1, "the rest": 24}}, "ground_state": {"method": "r²SCAN+rVV10", "program": "our DFT code", "energy_above_hull_meV_per_atom": 103, "magnetic_order": "none"}, "notes_on_the_results": {"notes": ["What a shell has below the lowest energy that is counted, as in the 2s bands of N, O and F, is left out, so its count can be short. That limit may run through a band here, so the marks and centres of N 2p and H 1s may depend on it.", "The remaining notes are on the crystal's structure and ground state.", "Learned potentials relaxed some other structures of this formula and put them higher, and DFT didn't calculate them, so one may still be lower."]}, "run_times": {"this_property": ["Our DFT code, r²SCAN+rVV10 single point with density of states (36 atoms, 48 k-points, 280-point k-mesh for the density of states): 84 s on 16 vCPUs (Intel Xeon)."]}}